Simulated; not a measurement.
{"formula": "C6H2N3Cl3", "space_group": "P2_1", "property": "relaxed structure and formation energy", "method": {"name": "r²SCAN+rVV10", "program": "dft", "known_error": "On molecular and organic crystals with hydrogen in our tests, none with a Hubbard U, it put 14 formation energies 0.1 eV per atom below their measured enthalpies, and made volumes 5% too small, on average. Its competing phases and elements may have used any of our builds. Put on one zero, their energies agreed within 0.13 meV per atom in nine of ten, but about one magnetic run in fifty ended in another state."}, "notes": ["The hull is built from a list of measured and predicted phases of these elements, in the same method. Most of those were relaxed by a learned potential and then loosely by DFT, which in a few left the potential's cell as it was.", "The cohesive energy is relative to free atoms, and not to free molecules.", "An organic compound can lie far above the hull and still keep, since its bonds change only over high barriers.", "A label such as C1 counts that element's sites, in the structure's order.", "The formation energy is relative to graphite, H₂ molecules, N₂ molecules and Cl₂ molecules.", "Our list of phases has no other structure of this formula, so none was compared.", "In a crystal of molecules, the gap in r²SCAN+rVV10 was typically 35 to 45% narrower than by G₀W₀ in our tests."], "structure": {"cell": {"a": 3.717, "b": 12.933, "c": 8.258, "beta": 101.71}, "sites": [["C", "2a", 0.0352, 0, 0.4237], ["C", "2a", 0.0567, 0.0266, 0.2635], ["C", "2a", 0.1541, 0.0708, 0.5494], ["C", "2a", 0.1966, 0.1212, 0.2269], ["C", "2a", 0.2997, 0.1674, 0.5192], ["C", "2a", 0.3143, 0.1904, 0.3544], ["H", "2a", 0.0803, 0.4267, 0.5492], ["H", "2a", 0.2122, 0.1418, 0.1018], ["N", "2a", 0.4142, 0.2457, 0.6351], ["N", "2a", 0.3727, 0.7293, 0.0781], ["N", "2a", 0.519, 0.2279, 0.7836], ["Cl", "2a", 0.1088, 0.4414, 0.8958], ["Cl", "2a", 0.1008, 0.0382, 0.7463], ["Cl", "2a", 0.4777, 0.3091, 0.3081]], "relaxed_in": "r²SCAN+rVV10", "before_relaxation": {"source": "a measured one from the Crystallography Open Database", "space_group": "P2_1", "cell": {"a": 3.772, "b": 13.145, "c": 8.333, "beta": 102.14}, "sites": [["C", "2a", 0.0389, 0, 0.4161], ["C", "2a", 0.0643, 0.0264, 0.2574], ["C", "2a", 0.144, 0.0717, 0.5407], ["C", "2a", 0.1971, 0.1209, 0.2214], ["C", "2a", 0.2759, 0.1682, 0.5104], ["C", "2a", 0.3006, 0.1907, 0.3478], ["H", "2a", 0.059, 0.4338, 0.554], ["H", "2a", 0.221, 0.1358, 0.111], ["N", "2a", 0.362, 0.2491, 0.6262], ["N", "2a", 0.3761, 0.726, 0.0912], ["N", "2a", 0.4989, 0.229, 0.773], ["Cl", "2a", 0.0842, 0.4406, 0.9021], ["Cl", "2a", 0.0881, 0.0392, 0.7364], ["Cl", "2a", 0.4593, 0.3086, 0.3026]]}}, "values": {"formation_energy_eV_per_atom": 0.106, "energy_above_hull_meV_per_atom": 337, "cohesive_energy_eV_per_atom": 4.84, "band_gap_eV": 3.29, "gap_is_direct": false, "least_direct_gap_eV": 3.35, "density_g_per_cm3": 1.9, "volume_Å3_per_atom": 13.88, "magnetic_order": "none", "dimensions_of_bonding": 0, "is_polar": true, "nearest_neighbours_Å": {"C–H": 1.08, "N–N": 1.13, "C–C": 1.38, "C–N": 1.4, "C–Cl": 1.72}, "neighbours": {"C1 and C4": "1 H at 1.08 Å and 2 C at 1.38 to 1.39 Å (C–C–C 119°)", "C2, C3 and C6": "2 C at 1.38 to 1.41 Å (122° apart) and 1 Cl at 1.72 to 1.73 Å", "C5": "1 N at 1.40 Å and 2 C at 1.40 and 1.41 Å", "H1 and H2": "1 C at 1.08 Å", "N1": "1 N at 1.23 Å and 1 C at 1.40 Å (N–N–C 123°)", "N2": "1 N at 1.13 Å", "N3": "2 N at 1.13 and 1.23 Å (168° apart)", "Cl1, Cl2 and Cl3": "1 C at 1.72 to 1.73 Å"}, "lowest_mixture_of_other_formulas": [{"formula": "C", "share_of_atoms": 0.369}, {"formula": "C2Cl6", "space_group": "Pnma", "share_of_atoms": 0.238, "formation_energy_eV_per_atom": -0.301, "structure_is_from": "the Materials Project"}, {"formula": "NH4Cl", "space_group": "P-43m", "share_of_atoms": 0.214, "formation_energy_eV_per_atom": -0.706, "structure_is_from": "the Materials Project"}, {"formula": "N2", "space_group": "P4_2/mnm", "share_of_atoms": 0.179, "formation_energy_eV_per_atom": -0.047, "structure_is_from": "the Materials Project"}], "energy_above_that_mixture_meV_per_atom": 337}, "measured": ["The calculation began from the structure of COD 2104839 (doi:10.1107/S0108768110036608).", "Measured: volume 14.43 Å³/atom (80 K, diffraction)."], "notes_on_the_results": {"notes": ["DFT reaches this structure both by itself and after a learned potential has taken the relaxation's first steps. No distortion of lower symmetry was looked for, except any that an order of spins or orbitals brings, so the crystal may be unstable against one.", "The strongest bonds, judged by their lengths, form separate C₆H₂N₃Cl₃ groups, and the shortest contact between those is H–N at 2.61 Å. Between atoms other than H it is C–N at 3.26 Å.", "No moments survive from a start with parallel spins.", "The band gap is indirect, from the zone-boundary point k = (0, 0, 0.5) to a point near k = (0.42, 0.02, −0.37). The least direct gap lies at the zone-boundary point k = (0, 0, 0.5). Here k is in the reciprocal axes of the conventional cell."]}, "run_times": {"relaxation_and_ground_state": ["The learned potential PET-MAD, first guess at the structure, which DFT may not use (28 atoms): 19 s on 4 vCPUs (Intel Xeon).", "r²SCAN+rVV10 single point, 2 runs (28 atoms, 24 k-points, spin-polarised): 12 s each on 16 vCPUs (AMD EPYC).", "r²SCAN+rVV10 relaxation, 3 runs (28 atoms): from 13 s (112 k-points, 2 steps) to 29 s (24 k-points, 13 steps) on 16 vCPUs (AMD EPYC), summing to 64 s.", "r²SCAN+rVV10 single point with band energies, 3 runs (28 atoms, 24 k-points): from 7 s (bands at 20 k-points) to 11 s (bands at 70 k-points) on 16 vCPUs (AMD EPYC), summing to 28 s.", "Together these used 32 vCPU-minutes."]}}